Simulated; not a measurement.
{"formula": "Gd2ReC2", "space_group": "Pnma", "property": "Mössbauer parameters", "of": {"nucleus": "155Gd"}, "method": {"name": "r²SCAN", "program": "dft", "known_error": "In our tests its isomer shifts missed 17 measured ones by 0.02 mm/s on average, of a range of 0.7."}, "notes": ["The parameters are for atoms at rest. Velocities are for the γ ray of 86.5 keV. The coupling is eQVzz, for the ground level's tabulated quadrupole moment Q of +1270 mb (Stone, IAEA, INDC(NDS)-0833, 2021). A site's number counts its element's sites in the structure's order.", "The isomer shift is against a source in SmPd₃, from the density at the nucleus by a straight line that is fitted to the measured shifts of 17 sites. Thirteen of those sites are in closely related silicides, and none is in an oxide. In our tests on three metals, Vzz was 0.4 to 1.6 times the measured one.", "Spin–orbit coupling is left out, which can move the gradients at and beside Gd and Re. In our tests it moved some heavy elements' by next to nothing, and Bi's in Bi₂Se₃ by over half.", "The gradients are those of the magnetic state, whose order, uneven filling of the orbitals or slight distortion can give a site a gradient or an asymmetry that the structure's symmetry forbids.", "The remaining notes are on the crystal's structure and ground state.", "r²SCAN can choose the wrong magnetic order in a metal."], "structure": {"cell": {"a": 6.6, "b": 5.206, "c": 9.922}, "sites": [["Gd", "4c", 0.0299, 0.25, 0.2142], ["Gd", "4c", 0.184, 0.25, 0.5524], ["Re", "4c", 0.2252, 0.25, 0.8628], ["C", "4c", 0.3186, 0.25, 0.0446], ["C", "4c", 0.4585, 0.25, 0.7411]], "relaxed_in": "r²SCAN", "starting_structure": "a calculated one from the Materials Project"}, "values": {"sites": {"Gd1": {"isomer_shift_mm_per_s": 0.4, "quadrupole_coupling_mm_per_s": 7.78, "Vzz_1e21_V_per_m2": 17.7, "asymmetry": 0.75, "Vzz_axis": "at 86° to its shortest bond (to C)"}, "Gd2": {"isomer_shift_mm_per_s": 0.42, "quadrupole_coupling_mm_per_s": 3.78, "Vzz_1e21_V_per_m2": 8.59, "asymmetry": 0.28, "Vzz_axis": "at 15° to its shortest bond (to C)"}}, "mean_isomer_shift_mm_per_s": 0.41}, "ground_state": {"method": "r²SCAN", "program": "dft", "energy_above_hull_meV_per_atom": 0, "magnetic_order": "antiferromagnetic"}, "notes_on_the_results": {"notes": ["No hyperfine field is given, since in our tests at Eu and Gd its contact part was 3 to 8 times the whole measured field."]}, "run_times": {"this_property": ["r²SCAN single point with electric field gradients, 2 runs (20 atoms, spin-polarised): 2.6 min (280 k-points) and 4.0 min (560 k-points) on 16 vCPUs (AMD EPYC)."]}}